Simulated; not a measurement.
{"formula": "Pa", "space_group": "Fm-3m", "property": "optical response and colour of a metal", "method": {"name": "r²SCAN", "program": "dft", "known_error": "In our tests on 21 metals, its reflectance near 633 nm missed the measured one by 4 percentage points in the median, but by 19 to 28 in copper, TiN and AuAl₂, and in an earlier test by 38 in VN."}, "notes": ["The spectrum is that of independent particles, without local fields or spin–orbit coupling. The free electrons' damping isn't calculated, but taken as 0.1 eV. The transitions between bands are smeared by 0.1 eV, and their lifetimes, which would smooth peaks and dips, are left out.", "A reflectance is a flat surface's at normal incidence, and the colour is that of its mirror reflection in daylight. They and ε are means over polarisations. The film is free-standing and has that mean ε, and the sunlight is AM1.5G. The sphere is far smaller than the wavelength, and a value for a range is a mean over photon energy.", "Correlation, which makes the electrons of a narrow f band heavier, is left out, so the real plasma energies are probably lower. r²SCAN misplaces the f levels of Pa, so the transitions from or to them are unreliable.", "The lowest plasmon is taken as the first energy at which ε₁ rises through zero with an ε₂ under 2, or under 5 if that zero is sharp. The strongest peak of energy loss can lie far higher. Over 8 eV ε₁ often grazes zero, so the plasmon can be many eV wide, and another zero could have counted. Its energy hasn't been tested against measurement.", "The remaining notes are on the crystal's structure and ground state.", "A real form can lie above another if it is made at high pressure or temperature. DFT can also misrank two forms, as r²SCAN puts rutile above anatase, and hcp Co above bcc.", "DFT can miss strong correlation in the 5f bands of protactinium, so the real states at the Fermi level may be quite different."], "caution": "The crystal's structure or ground state is in some doubt; see the notes after the results.", "structure": {"cell": {"a": 4.649}, "sites": [["Pa", "4a", 0, 0, 0]], "relaxed_in": "r²SCAN", "starting_structure": "a calculated one from the Materials Project"}, "values": {"unscreened_plasma_energy_of_free_electrons_eV": 8.68, "lowest_plasmon_eV": 13.51, "interband_onset_eV": null, "reflectance_percent": {"450 nm": 71, "550 nm": 70, "633 nm": 72, "650 nm": 73}, "permittivity_at_633_nm": {"ε1": -17, "ε2": 39}, "interband_ε2": {"0.5 eV": 53, "0.75 eV": 52, "1 eV": 47, "1.25 eV": 55, "1.5 eV": 52, "2 eV": 37, "3 eV": 20, "5 eV": 9.2}, "plasmonic_quality_−ε1/ε2_at_633_nm": 0.45, "colour_CIELAB": {"L*": 87, "a*": 0, "b*": 0, "C*": 0}, "sunlight_absorbed_by_an_opaque_piece_percent": 25, "daylight_through_a_10_nm_film_percent": 9, "absorption_of_a_small_sphere_in_water_um2_per_um3": {"400 to 700 nm": 8.0, "700 to 1350 nm": 2.3}, "mean_interband_ε2_from_800_to_2500_nm": 52}, "ground_state": {"method": "r²SCAN", "program": "dft", "energy_above_hull_meV_per_atom": 32, "magnetic_order": "none"}, "notes_on_the_results": {"notes": ["With the transitions between bands, the lowest plasmon lies at 13.51 eV, where the mean ε₁ rises through zero and ε₂, with the free electrons' part, is 0.67.", "The mean ε₂ of the transitions between bands is already over 1 at 0.3 eV, the lowest energy that is looked at, so no onset is given. A clear window, in which it stays under 1 just above the plasmon, is looked for only where the plasmon lies under 5 eV.", "Between 0.5 and 5 eV, a small sphere of it in water absorbs with its most prominent peak at 3.76 eV, where its cross-section for each volume is 17 μm² per μm³ and ε is −9.1 + 22i. By 5 eV that cross-section has risen further, to 37. The sphere's plasmon needs ε₁ near −3.5 and a small ε₂.", "The remaining notes are on the crystal's structure and ground state.", "Another structure of this formula, a measured one (COD 2310022) in space group I4/mmm, lies 30 meV per atom below the crystal."]}, "run_times": {"this_property": ["r²SCAN single point with independent-particle optics (1 atom, 13×13×13 k-mesh, 27 bands, k·p interpolation between the k-points): 18 s on 4 vCPUs (AMD EPYC)."]}}